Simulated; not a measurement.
{"formula": "Ca5BiP2", "space_group": "I4/mcm", "property": "refractive index and optical absorption", "method": {"name": "r²SCAN+rVV10 by independent particles, moved to HSE06's gap, without excitons, local fields, phonons or spin–orbit coupling", "program": "dft", "known_error": "We have no test on magnets, and in our tests on 54 other crystals with direct gaps over 1.2 eV, it missed the refractive index measured below the gap by 3% on average."}, "notes": ["In a magnet one shift for all transitions is crude, and those within an ion's own shell, which colour many such crystals, are missing. If p, d or f levels of Bi form a band edge, spin–orbit coupling mixes them, which can brighten a weak or forbidden transition, though not one that parity forbids, and can shrink the spread between polarisations.", "The onsets share the error of HSE06's gap. We have no test on such magnets, and in our tests on 44 magnetic insulators of 3d metals HSE06 missed the measured gap by 0.7 eV on average.", "The remaining notes are on the crystal's structure and ground state.", "r²SCAN+rVV10 can choose the wrong magnetic order, or give one to a crystal that really has none."], "caution": "Some of these results are doubtful; see the notes after them.", "structure": {"cell": {"a": 7.952, "c": 13.723}, "sites": [["Ca", "4c", 0, 0, 0], ["Ca", "16l", 0.1498, 0.6498, 0.1308], ["Bi", "4a", 0, 0, 0.25], ["P", "8h", 0.3416, 0.8416, 0]], "relaxed_in": "r²SCAN+rVV10", "starting_structure": "a guess, made by putting other elements into another crystal's structure, and relaxing or resizing it with learned potentials"}, "values": {"refractive_index_at_long_wavelengths": 3.16, "electronic_permittivity": 10.0, "refractive_index_at_589_nm": 3.27, "refractive_index_at_589_nm_by_polarisation": {"across c": 3.29, "along c": 3.22}, "birefringence_at_long_wavelengths": 0.171, "birefringence_at_589_nm": 0.152, "abbe_number": null, "onset_of_direct_absorption_at_1_per_μm_eV": 1.11, "onset_above_band_gap_eV": 0.37, "onset_of_direct_absorption_at_10_per_μm_eV": 1.39, "direct_absorption_at_589_nm_per_μm": 16, "efficiency_of_an_ideal_solar_cell_0.5_μm_thick_by_direct_absorption_percent": 18.2}, "ground_state": {"method": "r²SCAN+rVV10", "program": "dft", "energy_above_hull_meV_per_atom": 0, "magnetic_order": "antiferromagnetic"}, "notes_on_the_results": {"notes": ["Every transition is moved up by 0.18 eV, which makes the least direct gap 0.97 eV, as in HSE06. The band gap in HSE06 is 0.74 eV, and without phonons nothing is absorbed between the two.", "The figures along and across the crystal's axes are averaged over magnetic domains, but a difference between polarisations, such as a birefringence, is a single domain's, and may come mostly from its magnetic order.", "The transition across r²SCAN+rVV10's least direct gap is forbidden or nearly so: its Kane energy 2|p|²/m is under 0.01 eV. The first transition at that point whose mean Kane energy is 1 eV or more lies 1.34 eV higher.", "Some polarisation reaches 1 per μm at 1.08 eV, and at 1.36 eV all of them do, a spread of 0.28 eV. By axis, it is first reached at 1.09 eV across c and 1.36 eV along c.", "Up to 8 eV, the mean ε₂, smoothed by 0.1 eV, has peaks of 5.4 at 1.5 eV and 14 at 3.4 eV.", "Light of 589 nm lies above the direct gap, so the index there is the real part of a complex one, which we haven't tested and which can change fast with the wavelength. The mean index rises by 0.2003 from 656 to 486 nm, for an Abbe number of 11.3, which doesn't count, since the crystal absorbs at or near those wavelengths.", "The mean indices, the absorption, its onsets and the efficiency are from n and k averaged over the three principal polarisations, whose permittivities are the eigenvalues of the complex tensor. The electronic permittivity is the mean of those eigenvalues in the static limit, and so needn't be the mean index squared. At 589 nm the three polarisations have indices of 3.21, 3.22 and 3.37, and coefficients 4πk/λ of 21, 12 and 16 per μm. The calculated state has less symmetry than the space group, so the principal polarisations aren't those that the space group singles out, and this spectrum is that of one domain. A figure across c is from ε averaged over that plane. The onsets that are given for single polarisations are for linear ones, which needn't be these. Where the polarisations differ much, a real film or powder can be far from their mean, depending on its grains' size and orientation.", "Sunlight (AM1.5G) offers 58.4 mA/cm² above the band gap of 0.74 eV, of which a film 500 nm thick on a mirror, with no reflection at its front, absorbs 43.7 by direct transitions. With only the radiative loss of a perfect absorber with that gap, a film's efficiency would be 18.2%.", "The order of its spins splits polarisations that the given structure makes alike, so the spread of the onsets is unsure, and the birefringence may owe something to that order.", "The remaining notes are on the crystal's structure and ground state.", "Each spin is spread over several atoms or lies between them. The spin density's absolute value adds up to 0.90 μB per formula unit, and the moments within atomic spheres, without their signs, to 0.16. The state that counts as parallel spins has a net moment of 1.00 μB per formula unit.", "The ground state's band edges weren't searched for again with spin–orbit coupling, so its gap with that may be too wide."]}, "run_times": {"this_property": ["HSE06 single point with band energies (32 atoms, 8 k-points, bands at 7 k-points, spin-polarised): 3.1 min on 32 vCPUs (Intel Xeon).", "r²SCAN+rVV10 single point with independent-particle optics, 2 runs (32 atoms, 64 k-points, spin-polarised): 6.2 min (1 k-point for the optics, 149 empty bands) and 2.5 h (255 empty bands, k·p interpolation between the k-points) on 16 vCPUs (Intel Xeon).", "Together these used 43 vCPU-hours."]}}